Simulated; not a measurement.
{"formula": "TlLaGeSe4", "space_group": "Pbca", "property": "point defect", "of": {"defect": "Pb on Tl's site"}, "method": {"name": "HSE06 supercell at one k-point, with the atoms held where r²SCAN+rVV10 left them after a search in PBEsol, and corrected for its size", "program": "VASP 6.6.1, with our DFT code for the band gap and the permittivities, and pydefect 0.10.1 for the correction"}, "notes": ["Charges from +1 to −1 were calculated, in a supercell of 112 atoms whose images lie 13.6 Å apart. There, at one mean-value k-point, away from Γ, VASP relaxed eleven defect structures with PBEsol, and then, with r²SCAN+rVV10, the best at each charge that the defect held. A relaxation stops, often at its first step in the second functional, once it is predicted to gain under 4 meV more in the first or 8 meV in the second, and that gain is counted. One that runs out of steps may have up to 50 meV left. The size correction (after Kumagai and Oba) uses a static permittivity taken as 14.4 to 19.1 by axis. In our DFT code's perturbation theory with r²SCAN a polar vibration is too near zero in frequency to fix the permittivity, and that vibration is taken as real and very soft.", "Spin–orbit coupling is left out, and could move a level in the 6p shell of Pb by half an eV or more, though hardly one in its 6s shell.", "Only the nearest neighbours are listed, so longer bonds may be left out.", "The remaining notes are on the crystal's structure and ground state.", "The gap in r²SCAN+rVV10 is typically 20 to 30% too narrow, by our tests.", "With spin–orbit coupling a gap in r²SCAN+rVV10 is usually too narrow, so it needn't be nearer the real one than the gap without."], "caution": "Some of these results are doubtful; see the notes after them.", "values": {"host_band_gap_eV": 1.99, "stable_charges": null, "transition_levels": [{"charges": "+1/-1", "above_valence_band_eV": null, "below_conduction_band_eV": null}]}, "structure": {"cell": {"a": 7.132, "b": 19.116, "c": 11.54}, "sites": [["Tl", "8c", 0.1695, 0.1969, 0.2476], ["La", "8c", 0.2277, 0.0664, 0.8935], ["Ge", "8c", 0.2158, 0.1134, 0.5564], ["Se", "8c", 0.0331, 0.685, 0.0015], ["Se", "8c", 0.0726, 0.5844, 0.4069], ["Se", "8c", 0.0932, 0.6605, 0.7031], ["Se", "8c", 0.1232, 0.0047, 0.6411]], "relaxed_in": "r²SCAN+rVV10", "starting_structure": "a measured one from the Crystallography Open Database"}, "ground_state": {"method": "r²SCAN+rVV10", "program": "our DFT code", "energy_above_hull_meV_per_atom": 0, "magnetic_order": "none"}, "notes_on_the_results": {"notes": ["VASP then ran HSE06 on two of the defect's structures and on the perfect cell, with the atoms held. Those are the states that were stable in r²SCAN or might become so, and the hybrid hasn't tested any other charge. The valence-band top is the perfect cell's highest level, moved by r²SCAN's step from its k-point to the true top, and the gap of 2.0 eV is HSE06's by our DFT code. These values leave out spin–orbit coupling, which narrows the ground state's gap by 0.13 eV.", "As the Fermi level rises through the gap, the defect's charge seems to go from +1 to −1. (+1/−1) isn't settled: at a charge of 0, the search for a trapped electron found only one that has at most a quarter of its orbital on any one atom, and whose depth this method can't give. Whatever that state's energy, the charges +1 and −1 cross 1.58 eV above the valence-band top and 0.41 eV below the conduction-band bottom, so the donor level is at least that deep. The charge of −1 may not be stable at all, since the state at a charge of 0 may lie lower.", "Counting from the valence-band top, the study from r²SCAN+rVV10's energies, in the same gap, has (+1/−1) unsettled at 1.53 eV.", "At a charge of +1, it has 6 Se at 2.97 to 3.91 Å, 1 Tl at 3.59 Å and 1 Ge at 3.81 Å, where Tl had 7 Se at 3.24 to 3.93 Å, 2 Tl at 3.57 Å and 1 Ge at 3.92 Å (of which 1 Tl is now 3.81 Å away and 1 Se is now 3.77 Å away). At a charge of −1, it has 5 Se at 2.73 to 3.29 Å and 1 Tl at 3.35 Å, where Tl had 7 Se at 3.24 to 3.93 Å, 2 Tl at 3.57 Å and 1 Ge at 3.92 Å (of which 1 Tl is now 4.02 Å away, 1 Ge is now 4.67 Å away and 2 Se are now 3.50 to 4.34 Å away), and lies 1.0 Å off the site.", "The remaining notes are on the crystal's structure and ground state.", "The ground state's band edges weren't searched for again with spin–orbit coupling, so its gap with that may be too wide."], "on_the_method": {"known_error": "Twenty donors' levels were 0.13 eV from measured ones on average, but the eight deeper than 0.1 eV were 0.3 off and the worst 1.2."}}, "run_times": {"this_property": ["Our DFT code, r²SCAN single point (56 atoms, 6 k-points): 1.7 min on 4 vCPUs (Intel Xeon).", "Our DFT code, r²SCAN single point (56 atoms, 30 k-points): 59 s on 16 vCPUs (Intel Xeon).", "Our DFT code, r²SCAN single point with band energies, 5 runs (56 atoms): from 33 s (6 k-points, bands at 23 k-points) to 1.8 min (6 k-points, bands at 42 k-points) on 16 vCPUs, summing to 4.8 min.", "Our DFT code, HSE06 single point with band energies (56 atoms, 4 k-points, bands at 3 k-points): 17 min on 32 vCPUs (Intel Xeon).", "Our DFT code, r²SCAN DFPT Γ-point phonons, permittivity and Born charges with their ground state (56 atoms, 12 k-points, further k-points of its own for the field's response): 16 min on 16 vCPUs (Intel Xeon).", "pydefect, finite-size charge corrections, 17 runs: 2 to 5 s each on 4 vCPUs (AMD EPYC), summing to 40 s.", "Its runs, timed or not, include those on the perfect crystal, and the semilocal search for the defect's structures."]}}